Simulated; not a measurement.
{"formula": "AlF3", "space_group": "P4/mbm", "property": "electronic permittivity and Born charges", "method": {"name": "HSE06 perturbation theory, with the ions held, on the structure from r²SCAN", "program": "dft", "known_error": "In our tests of HSE06 on 19 crystals without moments, the electronic permittivity was typically 2% from the measured one, and at worst 35% too low."}, "notes": ["The indices and the reflectance, at normal incidence, hold well below the gap and above the vibrations, and the polarisability is by Clausius and Mossotti's relation. A single permittivity is a mean over directions, and the single index and the reflectance follow from the mean electronic permittivity. The principal indices are listed lowest first, and the birefringence is their spread.", "Tensors have x along a and y in the plane of a and b, and a Born tensor is that of the atom at its site's listed position, with a row for each direction of the field. An element's sites are numbered in the structure's order.", "The structure's stability wasn't tested in HSE06.", "The remaining notes are on the crystal's structure and ground state.", "The gap of a halide in r²SCAN is typically 25 to 35% too narrow, by our tests."], "values": {"electronic_permittivity": 1.81, "refractive_index": 1.35, "principal_refractive_indices": [1.346, 1.346, 1.348], "birefringence": 0.002, "reflectance_below_the_gap": 0.022, "electronic_polarisability_Å3_per_formula_unit": 2.42, "electronic_permittivity_tensor": [[1.81, 0, 0], [0, 1.81, 0], [0, 0, 1.82]], "born_charges_e": [{"site": "Al1", "mean": 2.93, "tensor": [[2.89, -0.22, 0], [-0.22, 2.89, 0], [0, 0, 3.0]]}, {"site": "Al2", "mean": 2.98, "tensor": [[2.86, 0.07, 0], [0.09, 3.08, 0], [0, 0, 3.0]]}, {"site": "F1", "mean": -0.99, "tensor": [[-0.68, 0.06, 0], [0.06, -0.68, 0], [0, 0, -1.62]]}, {"site": "F2", "mean": -0.98, "tensor": [[-1.12, 0.4, 0], [0.4, -1.12, 0], [0, 0, -0.69]]}, {"site": "F3", "mean": -1.0, "tensor": [[-0.66, -0.02, 0], [-0.02, -0.72, 0], [0, 0, -1.63]]}, {"site": "F4", "mean": -0.97, "tensor": [[-0.76, 0.18, 0], [0.2, -1.47, 0], [0, 0, -0.69]]}, {"site": "F5", "mean": -1.0, "tensor": [[-1.48, -0.37, 0], [-0.4, -0.85, 0], [0, 0, -0.69]]}]}, "measured": ["Measured on AlF3 (R-3c): refractive index 1.38 (average index).", "Measured on AlF3 (R-3c): refractive index 1.385.", "Measured on AlF3 (R-3c): refractive index 1.38 (at 589 nm)."], "structure": {"cell": {"a": 11.488, "c": 3.597}, "sites": [["Al", "2c", 0, 0.5, 0.5], ["Al", "8j", 0.0759, 0.208, 0.5], ["F", "2d", 0, 0.5, 0], ["F", "4h", 0.2845, 0.7845, 0.5], ["F", "8i", 0.0773, 0.2085, 0], ["F", "8j", 0.0002, 0.3446, 0.5], ["F", "8j", 0.0671, 0.8588, 0.5]], "relaxed_in": "r²SCAN", "starting_structure": "a calculated one from the Materials Project"}, "ground_state": {"method": "r²SCAN", "program": "dft", "energy_above_hull_meV_per_atom": 15, "magnetic_order": "none"}, "notes_on_the_results": {"notes": ["The remaining notes are on the crystal's structure and ground state.", "The crystal lies 15 meV per atom above another structure of this formula, a measured one (COD 1000467) in space group R-3c."]}, "run_times": {"this_property": ["HSE06 single point (40 atoms, 6 k-points): 17 s on 16 vCPUs (AMD EPYC).", "HSE06 DFPT permittivity and Born charges with their ground state (40 atoms, 6 k-points): 2.6 min on 16 vCPUs (AMD EPYC).", "Together these used 47 vCPU-minutes."]}}